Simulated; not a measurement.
{"material": "amorphous SiO₂/largely crystalline HfO₂ with an oxide layer of 75% Sr and 25% Al", "family": "dipole layers between amorphous silica and largely crystalline hafnia", "design": {"dopant": "Al", "codopant": "Sr", "share": 75}, "added_cations_1e14_per_cm2": {"Al": 1.81, "Sr": 5.44}, "method": "Learned potentials made this structure. NEP89 quenched the two films, and PET-MAD relaxed them, and then, with every mass set to 25 u, melted the middle of the stack at 5000 K, held it at 3200 K for 4.5 ps, cooled it to 1400 K in 9 ps and then to 100 K, and relaxed it. r²SCAN at 500 eV (PAW, Γ point, dipole correction) then relaxed it for up to 12 steps, towards 0.12 eV/Å. Atoms tagged 0 stayed where the potentials put them, and those tagged 2 moved as one body. The undoped stacks' and crystalline oxides' values were calculated beforehand in the DFT code, with the same PAW files. A threshold shift is the vacuum step of a blank, which is the same stack with a layer of HfO₂, less this stack's.", "check_against_measurements": "This method missed its check: for six elements, differences between mean shifts were 0.32 V off, where 0.25 was allowed and predicting no change gives 0.44. That supports a large change's direction, and not its size. The other quantities are unchecked. Measured with Al alone, in other stacks: +40 mV for each 10¹⁴/cm² (Suarez-Segovia et al., IEEE Electron Device Letters), and +0.12 V for 0.56 nm of its oxide (Zheng et al., IEEE Transactions on Electron Devices, 2022). Measured with Sr alone, in other stacks: the most negative of five caps of unknown dose (Kirsch et al., Applied Physics Letters, 2008), whose shifts were 0.25 to 0.6 V in size (Sivasubramani et al., VLSI Symposium 2007).", "limits": "There is no silicon channel, gate metal or fixed charge, and the layer was put at the interface by hand. The potentials have no explicit long-range electrostatics. PET-MAD's energies favour large dipoles more than r²SCAN's do, so it probably exaggerates differences between layers. The slab's free faces can set its gap. The melt's height is fixed by an assumed volume for each oxide, which the added thickness mostly repeats.", "note": "This is one small glass. Its step scatters from glass to glass by 0.6 to 1.2 V, depending on the layer, so only the mean of many is a prediction. A state's shares are as the DFT code divides it among the atoms, and another division would give other shares.", "zero_of_the_shifts": "The blank only adds HfO₂ to HfO₂, which should shift nothing, yet its vacuum step lies 0.26 ± 0.05 V from that of the stack with no layer, for an unknown cause. So the zero of these shifts is unsure by about that much, and those from the blank were mostly more negative than the measured ones.", "threshold_shift_of_all_cells_V": {"mean": -0.864, "standard_error": 0.083, "cells": 128, "mean_from_the_stack_with_no_layer": -0.599}, "r2SCAN": {"vacuum_step_hafnia_less_silica_eV": -1.261, "slab_gap_eV": 3.789, "highest_filled_state_shares": {"O": 0.94, "Si": 0.04, "Hf": 0.0, "Sr": 0.02, "Al": 0.0}, "lowest_empty_state_shares": {"O": 0.39, "Si": 0.0, "Hf": 0.61, "Sr": 0.0, "Al": 0.0}, "threshold_shift_V": -0.53, "largest_force_left_eV_per_angstrom": 0.219, "dopants": {"Al": {"effective_coordination_number": 3.91, "oxygen_bond_angstrom": 1.784, "share_of_its_oxygens_on_Si": 0.38, "share_of_its_oxygens_on_Hf": 0.62}, "Sr": {"effective_coordination_number": 6.05, "oxygen_bond_angstrom": 2.548, "share_of_its_oxygens_on_Si": 0.61, "share_of_its_oxygens_on_Hf": 0.48}}, "Si_O_Si_bridges": 41, "oxygens_on_one_Si": 14, "O_O_bonds": 0}, "structure_from_the_learned_potentials": {"cell_angstrom": [10.5, 10.5, 29.0], "elements": "O O Si O Si O Si O O O O Si O Si O O Si O O O O O O Si O O O O Si O O O Si Si Si O O Si O O Si O Si O O Si Si O O Si O Si Si O Si Si O O O O O O O O O O O Si O O Si Si Hf O O Hf O Hf Hf O O O O O O Hf O Hf O O O O O Hf Hf O Hf Hf O O Hf Hf O O Hf Hf Hf O O Hf O Hf O O O O O O Hf Hf O O O Hf O Hf O O O O O O O O O O O O Hf O O O Hf Hf O O Sr Sr Al O Al O O Sr Sr Sr Sr O O O O", "tags": "11100011000100101010111111001111011110100100110001010000101110011011010122222211221222221121222212211121121121211122221212121121112111112112112111111111111111111", "positions_angstrom": [[4.96, 3.03, 9.378], [8.472, 4.099, 16.388], [9.609, 7.499, 10.399], [10.055, 2.446, 9.073], [4.059, 4.326, 6.123], [10.076, 6.903, 7.915], [1.376, 3.93, 15.119], [6.536, 0.838, 13.848], [9.13, 8.247, 6.036], [6.52, 6.773, 7.878], [8.006, 0.011, 5.968], [6.015, 8.385, 11.724], [5.602, 4.932, 6.057], [1.937, 6.441, 5.815], [0.734, 7.493, 9.888], [5.473, 0.71, 6.706], [5.088, 5.669, 11.721], [7.048, 4.171, 8.11], [6.12, 6.865, 12.293], [9.766, 10.467, 7.821], [8.936, 0.409, 10.352], [5.714, 8.212, 10.125], [3.872, 1.465, 13.283], [5.006, 1.179, 14.348], [5.663, 5.361, 10.19], [9.83, 8.686, 11.54], [3.003, 5.303, 5.277], [2.064, 6.485, 7.441], [7.965, 0.316, 14.404], [8.642, 4.348, 12.948], [2.166, 3.24, 9.589], [5.313, 4.385, 12.66], [3.913, 1.186, 6.55], [8.79, 9.958, 11.656], [6.362, 4.033, 9.593], [4.928, 9.148, 12.64], [7.708, 3.789, 10.515], [9.46, 9.825, 6.331], [3.713, 3.268, 17.752], [7.665, 1.368, 8.163], [1.809, 9.397, 6.073], [8.31, 7.914, 9.541], [6.841, 5.403, 7.055], [6.835, 9.361, 8.082], [7.338, 9.294, 11.836], [8.945, 4.495, 11.422], [6.793, 7.977, 8.937], [0.389, 10.054, 5.548], [3.007, 0.001, 5.84], [4.351, 8.918, 14.152], [3.948, 2.685, 5.831], [3.466, 3.025, 8.621], [1.074, 7.456, 8.276], [0.328, 6.162, 5.51], [9.141, 1.09, 8.838], [9.542, 6.713, 6.388], [5.184, 2.378, 15.481], [3.537, 4.511, 7.604], [4.484, 3.659, 19.994], [0.243, 2.786, 14.978], [9.235, 6.123, 11.105], [3.166, 1.264, 7.995], [1.465, 8.93, 7.636], [10.458, 4.009, 10.961], [2.811, 8.529, 14.027], [2.218, 7.992, 5.311], [9.043, 0.16, 13.137], [4.064, 3.362, 16.158], [8.254, 5.712, 6.275], [1.151, 1.725, 11.454], [6.946, 0.243, 7.212], [0.684, 2.712, 10.292], [9.809, 8.816, 23.285], [2.805, 2.318, 21.716], [8.054, 4.722, 23.712], [8.057, 0.908, 22.197], [9.803, 2.321, 21.714], [4.556, 0.908, 22.2], [4.713, 5.056, 18.473], [8.093, 1.66, 19.908], [2.805, 7.566, 21.7], [1.057, 9.96, 23.717], [7.94, 9.002, 19.74], [8.06, 9.965, 23.718], [9.807, 5.039, 21.897], [6.307, 8.817, 23.289], [6.305, 10.293, 21.908], [1.058, 6.154, 22.18], [8.071, 6.451, 19.893], [9.78, 9.201, 17.962], [4.553, 9.964, 23.723], [0.989, 6.451, 20.061], [9.812, 7.567, 21.697], [2.807, 3.572, 23.298], [6.306, 3.575, 23.293], [8.055, 2.279, 23.669], [2.893, 2.342, 19.529], [9.805, 3.573, 23.296], [9.808, 10.293, 21.901], [7.908, 6.983, 16.202], [4.507, 10.264, 18.25], [8.048, 5.43, 17.827], [4.558, 2.277, 23.673], [1.348, 3.638, 19.494], [6.342, 7.81, 19.557], [1.057, 0.907, 22.196], [1.164, 10.171, 17.927], [2.812, 6.116, 18.228], [1.057, 7.518, 23.656], [9.686, 7.948, 19.599], [1.057, 4.716, 23.714], [0.845, 5.238, 18.419], [2.851, 8.874, 17.752], [6.085, 9.032, 17.556], [6.307, 5.04, 21.892], [8.06, 7.524, 23.651], [6.302, 2.319, 21.713], [2.808, 5.037, 21.9], [2.797, 7.714, 19.554], [8.057, 6.157, 22.178], [5.231, 7.823, 15.022], [4.558, 4.721, 23.714], [9.909, 6.712, 17.839], [2.806, 8.815, 23.288], [1.037, 1.146, 19.98], [9.99, 2.493, 19.574], [1.052, 2.274, 23.67], [4.591, 6.41, 20.065], [8.47, 1.348, 15.51], [4.558, 8.916, 19.733], [6.309, 7.57, 21.699], [0.403, 7.239, 14.979], [1.17, 4.763, 16.501], [0.64, 9.838, 16.018], [10.043, 1.78, 17.679], [9.509, 4.326, 18.873], [4.56, 7.523, 23.651], [2.8, 0.919, 18.013], [6.148, 2.426, 19.604], [2.807, 10.291, 21.904], [6.607, 4.055, 18.536], [4.494, 1.042, 20.067], [4.557, 6.156, 22.179], [9.744, 8.159, 16.101], [7.89, 9.364, 15.268], [4.612, 4.896, 16.199], [6.917, 4.796, 14.395], [3.1, 3.479, 12.229], [6.597, 8.183, 16.073], [6.174, 6.468, 18.005], [9.451, 2.64, 16.159], [1.104, 8.912, 19.616], [1.76, 4.863, 13.888], [7.988, 0.22, 17.793], [2.755, 6.831, 15.816], [1.47, 0.643, 13.876], [1.445, 6.872, 12.616], [3.53, 6.042, 11.693], [5.89, 1.228, 18.037], [4.545, 10.276, 15.115], [2.724, 2.984, 15.327]]}, "structure_after_r2SCAN": {"cell_angstrom": [10.5, 10.5, 29.0], "elements": "O O Si O Si O Si O O O O Si O Si O O Si O O O O O O Si O O O O Si O O O Si Si Si O O Si O O Si O Si O O Si Si O O Si O Si Si O Si Si O O O O O O O O O O O Si O O Si Si Hf O O Hf O Hf Hf O O O O O O Hf O Hf O O O O O Hf Hf O Hf Hf O O Hf Hf O O Hf Hf Hf O O Hf O Hf O O O O O O Hf Hf O O O Hf O Hf O O O O O O O O O O O O Hf O O O Hf Hf O O Sr Sr Al O Al O O Sr Sr Sr Sr O O O O", "tags": "11100011000100101010111111001111011110100100110001010000101110011011010122222211221222221121222212211121121121211122221212121121112111112112112111111111111111111", "positions_angstrom": [[4.96, 3.05, 9.377], [8.434, 4.191, 16.127], [9.588, 7.472, 10.369], [10.055, 2.446, 9.073], [4.059, 4.326, 6.123], [10.076, 6.903, 7.915], [1.268, 4.095, 14.774], [6.495, 0.916, 13.583], [9.13, 8.247, 6.036], [6.52, 6.773, 7.878], [8.006, 0.011, 5.968], [6.015, 8.394, 11.702], [5.602, 4.932, 6.057], [1.937, 6.441, 5.815], [0.73, 7.475, 9.878], [5.473, 0.71, 6.706], [5.09, 5.718, 11.635], [7.048, 4.171, 8.11], [6.129, 6.877, 12.282], [9.766, 10.467, 7.821], [8.921, 0.395, 10.308], [5.705, 8.208, 10.111], [3.843, 1.493, 13.027], [4.988, 1.308, 14.094], [5.724, 5.399, 10.14], [9.833, 8.678, 11.487], [3.003, 5.303, 5.277], [2.064, 6.485, 7.441], [7.901, 0.391, 14.2], [8.665, 4.291, 12.908], [2.169, 3.253, 9.554], [5.258, 4.408, 12.542], [3.913, 1.186, 6.55], [8.79, 9.945, 11.593], [6.374, 4.026, 9.59], [4.933, 9.202, 12.565], [7.719, 3.752, 10.496], [9.46, 9.825, 6.331], [3.59, 3.463, 17.353], [7.665, 1.368, 8.163], [1.809, 9.397, 6.073], [8.312, 7.926, 9.514], [6.841, 5.403, 7.055], [6.835, 9.361, 8.082], [7.355, 9.268, 11.806], [8.963, 4.468, 11.388], [6.793, 7.977, 8.937], [0.389, 10.054, 5.548], [3.007, 0.001, 5.84], [4.281, 9.096, 14.053], [3.948, 2.685, 5.831], [3.478, 3.026, 8.608], [1.074, 7.456, 8.276], [0.328, 6.162, 5.51], [9.141, 1.09, 8.838], [9.542, 6.713, 6.388], [5.146, 2.58, 15.145], [3.537, 4.511, 7.604], [4.356, 3.865, 19.591], [0.218, 2.876, 14.689], [9.193, 6.099, 11.054], [3.166, 1.264, 7.995], [1.465, 8.93, 7.636], [10.484, 4.027, 10.915], [2.725, 8.817, 13.842], [2.218, 7.992, 5.311], [9.05, 0.231, 13.005], [4.004, 3.564, 15.775], [8.254, 5.712, 6.275], [1.129, 1.703, 11.365], [6.946, 0.243, 7.212], [0.69, 2.727, 10.243], [9.689, 9.02, 22.892], [2.685, 2.522, 21.324], [7.934, 4.926, 23.319], [7.938, 1.112, 21.804], [9.684, 2.525, 21.321], [4.436, 1.112, 21.807], [4.584, 5.255, 18.082], [7.968, 1.868, 19.516], [2.686, 7.77, 21.307], [0.937, 10.164, 23.324], [7.843, 9.188, 19.434], [7.94, 10.169, 23.325], [9.688, 5.243, 21.505], [6.188, 9.021, 22.896], [6.186, 10.497, 21.515], [0.939, 6.358, 21.787], [7.925, 6.637, 19.479], [9.643, 9.363, 17.597], [4.434, 10.168, 23.33], [0.875, 6.654, 19.684], [9.692, 7.771, 21.305], [2.688, 3.776, 22.905], [6.187, 3.779, 22.9], [7.935, 2.483, 23.276], [2.775, 2.529, 19.137], [9.686, 3.777, 22.903], [9.689, 10.497, 21.509], [7.826, 7.019, 15.842], [4.376, 10.464, 17.849], [7.977, 5.575, 17.487], [4.438, 2.481, 23.281], [1.238, 3.82, 19.127], [6.218, 8.046, 19.204], [0.937, 1.111, 21.803], [1.01, 10.387, 17.554], [2.697, 6.309, 17.867], [0.937, 7.722, 23.263], [9.583, 8.127, 19.218], [0.938, 4.92, 23.321], [0.745, 5.419, 18.07], [2.74, 9.066, 17.377], [6.015, 9.229, 17.322], [6.187, 5.244, 21.499], [7.94, 7.728, 23.258], [6.182, 2.523, 21.32], [2.689, 5.241, 21.507], [2.681, 7.939, 19.164], [7.938, 6.361, 21.785], [5.01, 7.929, 14.944], [4.439, 4.925, 23.321], [9.822, 6.875, 17.469], [2.687, 9.019, 22.895], [0.933, 1.338, 19.621], [9.888, 2.675, 19.208], [0.933, 2.478, 23.278], [4.519, 6.615, 19.659], [8.357, 1.492, 15.259], [4.417, 9.137, 19.374], [6.189, 7.774, 21.306], [0.28, 7.459, 14.598], [1.078, 4.907, 16.165], [0.503, 10.014, 15.679], [10.009, 1.889, 17.347], [9.414, 4.514, 18.56], [4.441, 7.727, 23.258], [2.668, 1.117, 17.622], [6.027, 2.631, 19.208], [2.687, 10.495, 21.511], [6.476, 4.305, 18.181], [4.377, 1.249, 19.673], [4.438, 6.36, 21.786], [9.589, 8.324, 15.733], [7.829, 9.462, 15.043], [4.556, 5.093, 15.849], [6.895, 4.912, 14.206], [3.041, 3.576, 12.122], [6.354, 8.0, 16.074], [6.029, 6.755, 17.511], [9.401, 2.748, 15.828], [0.984, 9.113, 19.237], [1.577, 5.064, 13.556], [7.859, 0.38, 17.461], [2.587, 6.974, 15.484], [1.433, 0.657, 13.613], [1.494, 7.123, 12.367], [3.565, 6.168, 11.569], [5.762, 1.44, 17.652], [4.537, 10.463, 14.991], [2.7, 3.246, 14.874]]}, "run_times": ["melt and quench of 2 cells with the learned potential PET-MAD, 64 runs (161 atoms): 2,512 to 5,317 s each on 4 vCPUs (AMD EPYC, Intel Xeon).", "r²SCAN relaxation, 128 runs (161 atoms): 124 to 1,238 s each on 16 vCPUs (AMD EPYC, Intel Xeon).", "HSE06 single point, 4 runs (161 atoms): 548 to 778 s each on 16 vCPUs (AMD EPYC, Intel Xeon)."]}